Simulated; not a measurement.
{"formula": "Gd3AlCrS7", "space_group": "P1", "property": "refractive index and optical absorption", "method": {"name": "r²SCAN by independent particles, moved to HSE06's gap, without excitons, local fields, phonons or spin–orbit coupling", "program": "dft", "known_error": "We have no test on magnets, and in our tests on 54 other crystals with direct gaps over 1.2 eV, it missed the refractive index measured below the gap by 3% on average."}, "notes": ["HSE06 can open a false gap in a magnetic chalcogenide, pnictide or intermetallic compound of V, Cr, Fe, Co or Ni that is really a metal, or make a real gap far too wide: in one of our tests three times the measured one.", "The onsets share the error of HSE06's gap. In our tests on 44 magnetic insulators of 3d metals, HSE06 missed the measured gap, mostly an edge of absorption, by 0.7 eV on average, and was usually too wide.", "Coordinates of k are in the reciprocal axes of the conventional cell.", "The remaining notes are on the crystal's structure and ground state.", "r²SCAN can choose the wrong magnetic order, or give one to a crystal that really has none.", "r²SCAN puts the magnetic metals Cr, Fe and Co too low in energy beside many of their compounds, so this crystal's energy above the hull may be too high."], "caution": "Some of these results are doubtful; see the notes after them.", "values": {"refractive_index_at_long_wavelengths": 2.53, "electronic_permittivity": 6.38, "refractive_index_at_589_nm": 2.76, "refractive_index_at_589_nm_by_polarisation": {"at 29° from c": 2.61, "at 12° from b": 2.66, "at 19° from a": 3.0}, "birefringence_at_long_wavelengths": 0.103, "birefringence_at_589_nm": 0.388, "abbe_number": null, "onset_of_direct_absorption_at_1_per_μm_eV": 1.95, "onset_above_band_gap_eV": 0.1, "onset_of_direct_absorption_at_10_per_μm_eV": 2.38, "direct_absorption_at_589_nm_per_μm": 1.0, "efficiency_of_an_ideal_solar_cell_0.5_μm_thick_by_direct_absorption_percent": 21.5}, "structure": {"cell": {"a": 6.152, "b": 9.715, "c": 9.724, "alpha": 119.65, "beta": 90.39, "gamma": 90.67}, "sites": [["Gd", "1a", 0, 0, 0], ["Gd", "1a", 0.0016, 0.3937, 0.9198], ["Gd", "1a", 0.0043, 0.467, 0.3915], ["Gd", "1a", 0.4991, 0.8487, 0.6201], ["Gd", "1a", 0.5025, 0.7726, 0.1497], ["Gd", "1a", 0.5049, 0.2437, 0.5439], ["Al", "1a", 0.4249, 0.2885, 0.1029], ["Al", "1a", 0.9251, 0.9563, 0.4381], ["Cr", "1a", 0.3257, 0.6232, 0.7759], ["Cr", "1a", 0.8252, 0.6262, 0.774], ["S", "1a", 0.06, 0.7206, 0.012], ["S", "1a", 0.0844, 0.7536, 0.6733], ["S", "1a", 0.102, 0.3841, 0.6348], ["S", "1a", 0.2696, 0.1433, 0.8634], ["S", "1a", 0.2734, 0.1956, 0.2507], ["S", "1a", 0.2749, 0.5281, 0.197], ["S", "1a", 0.2873, 0.9531, 0.4358], ["S", "1a", 0.5611, 0.8621, 0.9115], ["S", "1a", 0.5828, 0.4864, 0.8681], ["S", "1a", 0.602, 0.5213, 0.5353], ["S", "1a", 0.7698, 0.7171, 0.3478], ["S", "1a", 0.7734, 0.0522, 0.2929], ["S", "1a", 0.7751, 0.1006, 0.6777], ["S", "1a", 0.7872, 0.2871, 0.1024]], "relaxed_in": "r²SCAN", "starting_structure": "a calculated one from the Open Quantum Materials Database"}, "ground_state": {"method": "r²SCAN", "program": "dft", "energy_above_hull_meV_per_atom": 4, "magnetic_order": "ferrimagnetic", "kind_of_order_is_decided_in_this_method": false}, "notes_on_the_results": {"notes": ["Every transition is moved up by 1.32 eV, which makes the least direct gap 1.93 eV, as in HSE06. The band gap in HSE06 is 1.85 eV, and without phonons nothing is absorbed between the two.", "The transition across r²SCAN's least direct gap, at a point near k = (0.47, −0.4, 0.11), is weak: its Kane energy 2|p|²/m is 0.02 eV, as a mean over polarisations. The first transition at that point whose mean Kane energy is 1 eV or more lies 2.74 eV higher.", "The polarisations' onsets lie close together: their spread, from where one reaches 1 per μm to where all do, is 0.04 eV.", "Up to 9 eV, the mean ε₂, smoothed, has peaks of 2.0 at 2.4 eV, 1.3 at 3.1 eV and 9.0 at 7.3 eV.", "Light of 589 nm lies above the direct gap, so the index there is the real part of a complex one, which we haven't tested and which can change fast with the wavelength. The mean index doesn't rise from 656 nm to 486, where it is 2.76 and 2.55, so it has no Abbe number.", "Sunlight (AM1.5G) offers 18.4 mA/cm² above the band gap of 1.85 eV, of which a film 500 nm thick on a mirror, with no reflection at its front, absorbs 15.2 by direct transitions. With only the radiative loss of a perfect absorber with that gap, a film's efficiency would be 21.5%. That is as uncertain as the absorption near the edge.", "The shift exceeds the gap that it corrects, so the strength of the absorption near the edge is uncertain. Where that absorption is strong, the index is uncertain too, even at long wavelengths. In a magnet one shift for all transitions is crude, and those within an ion's own shell, which colour many such crystals, are missing. r²SCAN misplaces the f levels of Gd, so the transitions from or to them are unreliable.", "The remaining notes are on the crystal's structure and ground state.", "The crystal's relaxation began in space group P6_3 with 24 atoms in the primitive cell, and didn't keep that symmetry.", "The magnetic order is undecided, since the runs disagree on how the lowest states rank.", "Against the structure on which the magnetic orders were first compared, the lowest one's relaxation strains the crystal by up to 1.2% and shifts atoms by up to 0.14 Å.", "Without a U, the gap in r²SCAN of a compound with moments on an open d shell can be several times too narrow."]}, "run_times": {"this_property": ["HSE06 single point with band energies (24 atoms, 24 k-points, bands at 8 k-points, spin-polarised): 3.1 min on 32 vCPUs (AMD EPYC).", "r²SCAN single point with independent-particle optics (24 atoms, 288 k-points, 178 empty bands, spin-polarised): 71 min on 32 vCPUs (AMD EPYC).", "r²SCAN single point with independent-particle optics (24 atoms, 288 k-points, 1 k-point for the optics, 116 empty bands, spin-polarised): 32 min on 16 vCPUs (AMD EPYC).", "Together these used 48 vCPU-hours."]}}